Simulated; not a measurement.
{"formula": "Rb3SrIn3I8", "space_group": "R-3m", "property": "relaxed structure and formation energy", "method": {"name": "r²SCAN+rVV10", "program": "our DFT code"}, "notes": ["A learned potential took the relaxation's first steps, and DFT finished it. No distortion of lower symmetry was looked for, except any that an order of spins or orbitals brings, so the crystal may be unstable against one.", "The values with spin–orbit coupling rest on a further run, with no atom moved. All the others leave it out. In our tests on six compounds, our DFT code and VASP differed by 0.01 eV per atom on average in the coupling's effect on the formation energy.", "The hull is built from a list of measured and predicted phases of these elements, in the same method. Most of those were relaxed by a learned potential and then loosely by DFT, which in a few left the potential's cell as it was.", "A label such as I1 counts that element's sites, in the structure's order.", "The formation energy is relative to bcc Rb, fcc Sr (ferromagnetic in r²SCAN+rVV10, unlike the real metal; the moments lower that metal by about 8 meV per Sr atom), fcc In and solid I₂.", "Our list of phases has no other structure of this formula, so none was compared.", "The gap of a halide in r²SCAN+rVV10 is typically 25 to 35% too narrow, by our tests."], "structure": {"cell": {"a": 9.89, "c": 25.24}, "sites": [["Rb", "9d", 0.5, 0, 0.5], ["Sr", "3a", 0, 0, 0], ["In", "9e", 0.5, 0, 0], ["I", "6c", 0, 0, 0.2543], ["I", "18h", 0.158, 0.842, 0.0743]], "relaxed_in": "r²SCAN+rVV10", "before_relaxation": {"source": "a calculated one from the Alexandria database", "space_group": "R-3m", "cell": {"a": 10.13, "c": 25.679}, "sites": [["Rb", "9d", 0.5, 0, 0.5], ["Sr", "3a", 0, 0, 0], ["In", "9e", 0.5, 0, 0], ["I", "6c", 0, 0, 0.2545], ["I", "18h", 0.1559, 0.8441, 0.073]]}}, "values": {"formation_energy_eV_per_atom": -1.238, "energy_above_hull_meV_per_atom": 50, "cohesive_energy_eV_per_atom": 2.84, "band_gap_eV": 2.98, "gap_is_direct": false, "least_direct_gap_eV": 3.14, "density_g_per_cm3": 3.97, "volume_Å3_per_atom": 47.51, "magnetic_order": "none", "formation_energy_with_spin_orbit_eV_per_atom": -1.222, "band_gap_with_spin_orbit_eV": 2.89, "least_direct_gap_with_spin_orbit_eV": 3.05, "dimensions_of_bonding": 3, "is_polar": false, "nearest_neighbours_Å": {"Sr–I": 3.29, "In–I": 3.48, "Rb–I": 3.61}, "neighbours": {"Rb": "6 I (2 at 3.61 and 4 at 3.63 Å) [RbI₆ octahedron, angles 80 to 100°]", "Sr": "6 I at 3.29 Å [SrI₆ octahedron]", "In": "6 I at 3.48 Å [InI₆ octahedron, angles 83 to 97°]", "I1": "3 In at 3.48 Å and 3 Rb at 3.61 Å", "I2": "1 Sr at 3.29 Å, 2 In at 3.48 Å and 2 Rb at 3.63 Å"}, "lowest_mixture_of_other_formulas": [{"formula": "Rb4SrI6", "space_group": "R-3c", "share_of_atoms": 0.524, "formation_energy_eV_per_atom": -1.783, "structure_is_from": "Alexandria"}, {"formula": "InI", "space_group": "Cmcm", "share_of_atoms": 0.4, "formation_energy_eV_per_atom": -0.522, "structure_is_from": "the Materials Project"}, {"formula": "RbSr2I5", "space_group": "P2_1/c", "share_of_atoms": 0.076, "formation_energy_eV_per_atom": -1.914, "structure_is_from": "the Materials Project"}], "energy_above_that_mixture_meV_per_atom": 50}, "notes_on_the_results": {"notes": ["Through its 6 I, Sr shares edges with 6 In. Through its 6 I, In shares edges with 2 Sr and 4 In. That count leaves out Rb.", "No moments survive from a start with parallel spins.", "The band gap is indirect, from the zone-boundary point k = (0.5, 0, 0.5) to the zone-boundary point k = (0, 0, 1.5). The least direct gap lies at the zone-boundary point k = (0, 0, 1.5). Here k is in the reciprocal axes of the conventional cell."], "on_the_method": {"known_error": "On compounds with a large volume per atom in our tests, it missed measured formation enthalpies by 0.06 eV per atom and volumes by 1.7% on average. Its competing phases and elements may have used any of our builds. Put on one zero, their energies agreed within 0.13 meV per atom in nine of ten, but about one magnetic run in fifty ended in another state."}}, "run_times": {"relaxation_and_ground_state": ["The learned potential PET-MAD, first guess at the structure, which DFT may not use (15 atoms): 15 s on 4 vCPUs (AMD EPYC).", "Our DFT code, r²SCAN+rVV10 single point, 2 runs (15 atoms): 8 s (2×2×2 k-mesh) and 17 s (16 k-points, spin-polarised) on 4 vCPUs (Intel Xeon).", "Our DFT code, r²SCAN+rVV10 relaxation, 2 runs (15 atoms): 14 s (16 k-points, 5 steps) and 17 s (4×4×4 k-mesh, 2 steps) on 16 vCPUs (Intel Xeon).", "Our DFT code, r²SCAN+rVV10 single point with band energies, 2 runs (15 atoms, 16 k-points, bands at 26 k-points): 9 to 14 s each on 16 vCPUs (Intel Xeon).", "Our DFT code, r²SCAN+rVV10 single point with band energies (15 atoms, 16 k-points, bands at 7 k-points): 13 s on 4 vCPUs (Intel Xeon).", "Our DFT code, r²SCAN+rVV10+SOC single point with band energies (15 atoms, 2×2×2 k-mesh, bands at 8 k-points): 18 s on 16 vCPUs (Intel Xeon).", "Together these used 23 vCPU-minutes."]}}